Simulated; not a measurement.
{"formula": "VCo5Ir6", "space_group": "Immm", "property": "plasma frequency and Fermi velocity", "method": {"name": "r²SCAN", "program": "The DFT code and BoltzTraP2 26.3.1", "known_error": "In our tests on 28 metals, its plasma frequencies missed the measured ones by 13% in the median and were mostly too high, most of all in the magnets Fe and FeSn, at 1.7 and 2.6 times the measured."}, "notes": ["BoltzTraP2 interpolated the bands from 5646 irreducible k-points. The sums over the Fermi surface are at 300 K, without spin–orbit coupling. The plasma frequency is Drude's, unscreened. All electrons are taken to have one mean free path λ, which isn't calculated. Correlations that make electrons heavier are left out.", "These are the figures of the magnetic order that is given, and can change much with that order.", "The remaining notes are on the crystal's structure and ground state.", "r²SCAN puts the magnetic metals Cr, Fe and Co too low in energy beside many of their compounds, so one that has been made can seem unstable, most of all where that element is among its competing phases.", "r²SCAN can give a metal moments that are too large, or that the real one lacks, and can choose the wrong order."], "structure": {"cell": {"a": 3.796, "b": 7.117, "c": 11.377}, "sites": [["V", "2a", 0, 0, 0], ["Co", "2d", 0.5, 0, 0.5], ["Co", "4i", 0, 0, 0.3339], ["Co", "4j", 0.5, 0, 0.1631], ["Ir", "4h", 0, 0.2509, 0.5], ["Ir", "8l", 0, 0.2495, 0.1668]], "relaxed_in": "r²SCAN", "starting_structure": "a calculated one from the Alexandria database"}, "values": {"plasma_frequency_eV": 3.42, "rms_fermi_velocity_1e5_m_per_s": 2.72, "resistivity_times_mean_free_path_1e-16_ohm_m2": 12.6, "lowest_plasma_frequency_eV": 2.59, "highest_plasma_frequency_eV": 4.11, "resistivity_times_mean_free_path_along_best_axis_1e-16_ohm_m2": 9.05, "resistivity_times_mean_free_path_along_worst_axis_1e-16_ohm_m2": 20.9}, "ground_state": {"method": "r²SCAN", "program": "dft", "energy_above_hull_meV_per_atom": 99, "magnetic_order": "antiferromagnetic"}, "notes_on_the_results": {"notes": ["The plasma frequency is 4.11 eV along a, 3.41 along b and 2.59 along c, with a root mean square of 3.42. On their own k-mesh, these sums have 0.77 states per eV and atom at the Fermi level.", "The resistivity times λ is 9.05 × 10⁻¹⁶ Ω m² along a, 12.7 along b and 20.9 along c, with a harmonic mean of 12.6."]}, "run_times": {"this_property": ["r²SCAN single point with band energies, 51 runs (24 atoms, 270 k-points, spin-polarised): from 56 s (bands at 54 k-points) to 4.5 min (bands at 235 k-points) on 16 vCPUs, summing to 1.9 h.", "BoltzTraP2, band interpolation and Boltzmann transport, 5 runs (24 atoms, 46 bands): from 7 s (54 irreducible k-points) to 42 s (2,100 irreducible k-points) on 4 vCPUs (AMD EPYC), summing to 80 s.", "BoltzTraP2, band interpolation and Boltzmann transport (24 atoms, 46 bands, 5,646 irreducible k-points): 2.7 min on 32 vCPUs (AMD EPYC).", "Together these used 32 vCPU-hours."]}}